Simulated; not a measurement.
{"material": "amorphous SiO₂/largely crystalline HfO₂ with an oxide layer of 75% Zr and 25% Y", "family": "dipole layers between amorphous silica and largely crystalline hafnia", "design": {"dopant": "Y", "codopant": "Zr", "share": 75}, "added_cations_1e14_per_cm2": {"Y": 1.81, "Zr": 5.44}, "method": "Learned potentials made this structure. NEP89 quenched the two films, and PET-MAD relaxed them, and then, with every mass set to 25 u, melted the middle of the stack at 5000 K, held it at 3200 K for 4.5 ps, cooled it to 1400 K in 9 ps and then to 100 K, and relaxed it. r²SCAN at 500 eV (PAW, Γ point, dipole correction) then relaxed it for up to 12 steps, towards 0.12 eV/Å. Atoms tagged 0 stayed where the potentials put them, and those tagged 2 moved as one body. The undoped stacks' and crystalline oxides' values were calculated beforehand in the DFT code, with the same PAW files. A threshold shift is the vacuum step of a blank, which is the same stack with a layer of HfO₂, less this stack's.", "check_against_measurements": "This method missed its check: for six elements, differences between mean shifts were 0.32 V off, where 0.25 was allowed and predicting no change gives 0.44. That supports a large change's direction, and not its size. The other quantities are unchecked. Measured with Y alone, in other stacks: −0.14 V for 0.1 nm of its oxide, and −0.22 V for 0.7 nm (Zheng et al., IEEE Transactions on Electron Devices, 2022). No measured shift was compared for Zr.", "limits": "There is no silicon channel, gate metal or fixed charge, and the layer was put at the interface by hand. The potentials have no explicit long-range electrostatics. PET-MAD's energies favour large dipoles more than r²SCAN's do, so it probably exaggerates differences between layers. The slab's free faces can set its gap. The melt's height is fixed by an assumed volume for each oxide, which the added thickness mostly repeats.", "note": "This is one small glass. Its step scatters from glass to glass by 0.6 to 1.2 V, depending on the layer, so only the mean of many is a prediction. A state's shares are as the DFT code divides it among the atoms, and another division would give other shares.", "zero_of_the_shifts": "The blank only adds HfO₂ to HfO₂, which should shift nothing, yet its vacuum step lies 0.26 ± 0.05 V from that of the stack with no layer, for an unknown cause. So the zero of these shifts is unsure by about that much, and those from the blank were mostly more negative than the measured ones. This layer's mean shift is negative from the blank and positive from the stack with no layer, so the calculation doesn't show which way it moves a threshold.", "threshold_shift_of_all_cells_V": {"mean": -0.12, "standard_error": 0.061, "cells": 127, "mean_from_the_stack_with_no_layer": 0.141}, "r2SCAN": {"vacuum_step_hafnia_less_silica_eV": -1.616, "slab_gap_eV": 3.858, "highest_filled_state_shares": {"O": 0.93, "Si": 0.01, "Hf": 0.01, "Y": 0.02, "Zr": 0.03}, "lowest_empty_state_shares": {"O": 0.39, "Si": 0.0, "Hf": 0.59, "Y": 0.0, "Zr": 0.02}, "threshold_shift_V": -0.024, "largest_force_left_eV_per_angstrom": 0.106, "dopants": {"Y": {"effective_coordination_number": 5.45, "oxygen_bond_angstrom": 2.269, "share_of_its_oxygens_on_Si": 0.27, "share_of_its_oxygens_on_Hf": 0.82}, "Zr": {"effective_coordination_number": 4.81, "oxygen_bond_angstrom": 2.058, "share_of_its_oxygens_on_Si": 0.38, "share_of_its_oxygens_on_Hf": 0.62}}, "Si_O_Si_bridges": 42, "oxygens_on_one_Si": 12, "O_O_bonds": 0}, "HSE06_on_that_structure": {"vacuum_step_hafnia_less_silica_eV": -1.762, "slab_gap_eV": 4.858}, "structure_from_the_learned_potentials": {"cell_angstrom": [10.5, 10.5, 29.0], "elements": "O O Si O Si O Si O O O O Si O Si O O Si O O O O O O Si O O O O Si O O O Si Si Si O O Si O O Si O Si O O Si Si O O Si O Si Si O Si Si O O O O O O O O O O O Si O O Si Si O O Hf Hf O O O Hf Hf O O O O Hf Hf O Hf O Hf Hf O O O O O O O Hf Hf O O O O O O O O O Hf Hf O O O Hf Hf O O Hf O Hf O O O O Hf O Hf Hf O Hf Hf O O O O O Hf O Hf O O O O Y O O O O O O Zr Zr O O O O O O O Zr Zr Zr Zr Y O", "tags": "00001100111011010101000000110000100001011011001110101111010001100100101011122122111212212221211121221111211112211212122221222111222112221212122111111111111111111111111", "positions_angstrom": [[2.664, 7.051, 7.407], [5.564, 3.476, 7.879], [6.219, 0.589, 6.909], [2.446, 10.055, 8.819], [4.416, 3.939, 11.881], [7.211, 9.948, 10.091], [6.163, 3.412, 6.378], [1.375, 8.033, 5.375], [3.863, 7.174, 16.177], [6.448, 6.402, 9.801], [10.209, 6.955, 12.402], [8.824, 4.387, 7.196], [4.902, 5.524, 11.768], [6.672, 1.93, 12.149], [7.292, 1.156, 8.021], [7.809, 5.86, 12.468], [5.41, 6.345, 5.885], [3.986, 7.075, 9.788], [6.736, 7.254, 5.576], [0.218, 10.394, 9.968], [0.376, 8.959, 7.626], [8.032, 5.595, 7.876], [9.531, 3.603, 8.437], [0.558, 3.048, 8.459], [3.46, 4.846, 8.457], [6.916, 9.828, 6.174], [5.494, 2.955, 12.644], [6.507, 1.884, 10.534], [0.179, 8.973, 6.028], [4.008, 6.889, 5.191], [3.392, 2.081, 8.479], [5.607, 4.732, 5.561], [2.536, 3.536, 14.376], [7.649, 8.38, 6.366], [3.836, 6.4, 8.334], [9.908, 4.815, 6.056], [5.872, 1.86, 5.912], [0.217, 8.798, 15.056], [5.21, 6.528, 7.483], [1.322, 8.157, 10.216], [10.449, 1.358, 10.565], [7.77, 8.082, 7.977], [5.242, 6.806, 10.786], [8.825, 7.001, 10.179], [9.162, 8.438, 5.729], [3.307, 0.58, 7.856], [7.781, 6.78, 8.956], [0.638, 9.28, 13.587], [3.599, 3.062, 15.511], [0.934, 4.253, 5.95], [3.125, 3.672, 12.861], [4.21, 3.451, 8.743], [7.515, 0.996, 9.611], [6.613, 0.228, 12.524], [1.05, 9.296, 9.114], [6.822, 9.355, 11.545], [0.987, 2.714, 5.329], [4.303, 3.438, 10.37], [1.383, 4.032, 7.48], [1.86, 5.415, 5.317], [4.829, 0.07, 7.605], [0.864, 2.62, 9.98], [8.921, 1.573, 10.078], [2.594, 0.757, 6.402], [7.766, 3.491, 6.397], [7.914, 2.635, 12.884], [0.278, 0.039, 5.521], [2.464, 6.873, 5.787], [5.591, 8.259, 11.497], [0.528, 1.597, 7.71], [8.734, 7.036, 11.831], [1.073, 1.298, 6.18], [2.095, 8.378, 18.523], [4.715, 5.052, 17.932], [0.061, 5.301, 19.131], [2.517, 8.728, 23.389], [1.047, 8.731, 21.995], [0.078, 1.454, 12.141], [9.018, 8.739, 21.788], [2.519, 1.726, 23.388], [8.89, 8.792, 19.751], [10.33, 10.336, 20.082], [7.913, 0.231, 19.604], [1.372, 10.48, 23.809], [2.495, 0.196, 19.566], [2.518, 5.224, 23.386], [10.435, 3.478, 22.273], [1.895, 5.736, 19.348], [7.772, 5.23, 23.373], [3.816, 6.977, 23.758], [5.181, 6.979, 22.283], [3.861, 1.731, 19.636], [3.815, 10.478, 23.764], [6.43, 3.315, 16.024], [0.686, 7.245, 15.278], [4.912, 3.491, 20.209], [9.018, 1.729, 21.791], [8.038, 3.015, 18.729], [1.05, 5.227, 21.99], [5.179, 10.478, 22.285], [3.681, 5.07, 19.629], [4.571, 6.989, 19.809], [5.033, 10.462, 20.139], [6.55, 8.097, 16.117], [3.764, 8.732, 21.802], [5.507, 5.62, 14.361], [9.769, 6.141, 17.484], [7.083, 5.855, 17.631], [2.086, 5.043, 14.83], [6.293, 8.73, 21.989], [5.182, 3.478, 22.282], [6.502, 3.935, 17.871], [10.361, 3.485, 20.121], [6.296, 1.727, 21.996], [9.967, 7.023, 20.121], [10.437, 6.979, 22.271], [3.564, 8.896, 19.669], [9.068, 6.982, 23.741], [6.625, 10.477, 23.807], [7.77, 8.73, 23.374], [9.021, 5.231, 21.788], [5.016, 1.713, 16.144], [1.371, 3.479, 23.809], [9.067, 10.482, 23.751], [3.768, 1.726, 21.802], [2.73, 3.132, 18.752], [0.931, 9.931, 18.226], [3.174, 0.934, 16.971], [7.773, 1.728, 23.378], [10.433, 10.482, 22.276], [3.816, 3.474, 23.758], [6.353, 10.312, 18.46], [9.341, 1.811, 19.549], [6.296, 5.23, 21.988], [6.626, 3.482, 23.804], [1.374, 6.976, 23.804], [8.438, 6.125, 15.285], [9.066, 3.48, 23.744], [8.364, 7.484, 16.837], [3.767, 5.225, 21.802], [3.63, 6.442, 14.23], [1.049, 1.73, 21.993], [6.627, 6.981, 23.802], [4.966, 0.197, 14.923], [8.029, 8.523, 12.252], [7.236, 9.936, 14.83], [1.105, 9.702, 16.151], [4.7, 9.071, 17.963], [9.738, 8.841, 17.961], [7.232, 8.349, 18.649], [9.454, 4.028, 14.539], [9.105, 8.768, 15.391], [5.36, 7.07, 17.501], [0.012, 5.384, 15.648], [3.268, 8.36, 13.865], [0.703, 4.195, 17.213], [6.789, 0.468, 16.694], [8.872, 0.827, 14.786], [0.269, 1.456, 17.994], [5.364, 1.85, 18.227], [2.51, 6.358, 12.542], [9.788, 2.135, 13.831], [7.351, 4.892, 14.15], [1.763, 2.488, 17.051], [1.456, 7.918, 12.245], [3.381, 9.349, 15.774], [1.277, 2.548, 14.767]]}, "structure_after_r2SCAN": {"cell_angstrom": [10.5, 10.5, 29.0], "elements": "O O Si O Si O Si O O O O Si O Si O O Si O O O O O O Si O O O O Si O O O Si Si Si O O Si O O Si O Si O O Si Si O O Si O Si Si O Si Si O O O O O O O O O O O Si O O Si Si O O Hf Hf O O O Hf Hf O O O O Hf Hf O Hf O Hf Hf O O O O O O O Hf Hf O O O O O O O O O Hf Hf O O O Hf Hf O O Hf O Hf O O O O Hf O Hf Hf O Hf Hf O O O O O Hf O Hf O O O O Y O O O O O O Zr Zr O O O O O O O Zr Zr Zr Zr Y O", "tags": "00001100111011010101000000110000100001011011001110101111010001100100101011122122111212212221211121221111211112211212122221222111222112221212122111111111111111111111111", "positions_angstrom": [[2.664, 7.051, 7.407], [5.564, 3.476, 7.879], [6.219, 0.589, 6.909], [2.446, 10.055, 8.819], [4.486, 3.969, 11.842], [7.216, 9.954, 10.049], [6.163, 3.412, 6.378], [1.375, 8.033, 5.375], [3.935, 7.291, 16.022], [6.476, 6.419, 9.794], [10.245, 6.968, 12.377], [8.824, 4.387, 7.196], [4.958, 5.553, 11.757], [6.72, 1.961, 12.103], [7.292, 1.156, 8.021], [7.835, 5.874, 12.391], [5.41, 6.345, 5.885], [4.007, 7.088, 9.78], [6.736, 7.254, 5.576], [0.262, 10.362, 10.008], [0.376, 8.959, 7.626], [8.032, 5.595, 7.876], [9.531, 3.603, 8.437], [0.558, 3.048, 8.459], [3.46, 4.846, 8.457], [6.916, 9.828, 6.174], [5.534, 2.965, 12.623], [6.551, 1.918, 10.496], [0.179, 8.973, 6.028], [4.008, 6.889, 5.191], [3.392, 2.081, 8.479], [5.607, 4.732, 5.561], [2.599, 3.639, 14.272], [7.649, 8.38, 6.366], [3.836, 6.4, 8.334], [9.908, 4.815, 6.056], [5.872, 1.86, 5.912], [0.316, 8.92, 14.88], [5.21, 6.528, 7.483], [1.334, 8.087, 10.122], [10.493, 1.345, 10.555], [7.77, 8.082, 7.977], [5.272, 6.834, 10.764], [8.868, 7.016, 10.144], [9.162, 8.438, 5.729], [3.307, 0.58, 7.856], [7.804, 6.784, 8.946], [0.693, 9.374, 13.395], [3.687, 3.196, 15.392], [0.934, 4.253, 5.95], [3.163, 3.719, 12.76], [4.21, 3.451, 8.743], [7.547, 1.0, 9.594], [6.666, 0.258, 12.462], [1.058, 9.284, 9.096], [6.852, 9.367, 11.502], [0.987, 2.714, 5.329], [4.367, 3.448, 10.35], [1.383, 4.032, 7.48], [1.86, 5.415, 5.317], [4.829, 0.07, 7.605], [0.894, 2.61, 9.965], [8.964, 1.543, 10.059], [2.594, 0.757, 6.402], [7.766, 3.491, 6.397], [7.969, 2.651, 12.826], [0.278, 0.039, 5.521], [2.464, 6.873, 5.787], [5.614, 8.286, 11.474], [0.528, 1.597, 7.71], [8.774, 7.048, 11.792], [1.073, 1.298, 6.18], [2.255, 8.537, 18.262], [4.805, 5.172, 17.705], [0.2, 5.441, 18.938], [2.681, 8.876, 23.158], [1.21, 8.879, 21.764], [0.138, 1.481, 12.123], [9.181, 8.887, 21.557], [2.683, 1.874, 23.157], [9.045, 8.942, 19.533], [10.484, 10.478, 19.867], [8.072, 0.384, 19.355], [1.535, 10.627, 23.578], [2.637, 0.323, 19.386], [2.682, 5.372, 23.155], [10.598, 3.625, 22.042], [2.033, 5.901, 19.121], [7.935, 5.378, 23.142], [3.98, 7.125, 23.527], [5.345, 7.126, 22.052], [3.999, 1.856, 19.421], [3.979, 10.625, 23.532], [6.545, 3.451, 15.856], [0.805, 7.372, 15.103], [5.098, 3.634, 19.966], [9.182, 1.876, 21.56], [8.186, 3.189, 18.53], [1.214, 5.375, 21.759], [5.343, 10.626, 22.054], [3.798, 5.196, 19.409], [4.705, 7.122, 19.57], [5.188, 10.602, 19.916], [6.66, 8.221, 15.939], [3.927, 8.88, 21.572], [5.597, 5.74, 14.317], [9.875, 6.274, 17.314], [7.183, 5.961, 17.444], [2.159, 5.14, 14.719], [6.457, 8.877, 21.758], [5.346, 3.625, 22.051], [6.594, 4.057, 17.72], [10.53, 3.615, 19.91], [6.459, 1.874, 21.765], [10.138, 7.184, 19.915], [10.6, 7.126, 22.04], [3.707, 9.03, 19.437], [9.232, 7.13, 23.51], [6.789, 10.624, 23.576], [7.934, 8.878, 23.143], [9.185, 5.378, 21.557], [5.115, 1.829, 15.962], [1.535, 3.626, 23.578], [9.23, 10.629, 23.52], [3.931, 1.873, 21.571], [2.859, 3.283, 18.602], [1.07, 10.077, 18.017], [3.285, 1.067, 16.843], [7.937, 1.875, 23.147], [10.597, 10.629, 22.044], [3.979, 3.622, 23.527], [6.496, 10.431, 18.25], [9.479, 1.965, 19.322], [6.459, 5.378, 21.757], [6.79, 3.63, 23.573], [1.537, 7.124, 23.573], [8.555, 6.265, 15.123], [9.23, 3.628, 23.513], [8.476, 7.61, 16.673], [3.931, 5.372, 21.571], [3.715, 6.53, 14.103], [1.213, 1.877, 21.762], [6.791, 7.128, 23.571], [5.036, 0.311, 14.76], [8.064, 8.541, 12.204], [7.345, 10.021, 14.672], [1.213, 9.846, 15.942], [4.844, 9.204, 17.749], [9.894, 8.964, 17.758], [7.378, 8.48, 18.466], [9.497, 4.105, 14.491], [9.213, 8.87, 15.23], [5.464, 7.174, 17.295], [0.101, 5.514, 15.492], [3.341, 8.431, 13.7], [0.808, 4.337, 17.08], [6.877, 0.606, 16.49], [8.993, 0.896, 14.735], [0.388, 1.595, 17.788], [5.506, 1.989, 18.025], [2.567, 6.38, 12.437], [9.848, 2.223, 13.773], [7.424, 4.962, 14.121], [1.881, 2.653, 16.898], [1.496, 7.931, 12.144], [3.476, 9.455, 15.595], [1.356, 2.65, 14.673]]}, "run_times": ["melt and quench of 2 cells with the learned potential PET-MAD, 64 runs (167 atoms): 2,131 to 6,857 s each on 4 vCPUs (AMD EPYC, Intel Xeon).", "r²SCAN relaxation, 127 runs (167 atoms): 118 to 1,053 s each on 16 vCPUs (AMD EPYC, Intel Xeon).", "HSE06 single point, 4 runs (167 atoms): 379 to 1,100 s each on 16 vCPUs (AMD EPYC)."]}